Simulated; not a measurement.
{"formula": "CaBiO2Br", "space_group": "P2_1/m", "property": "spin–orbit splittings at the band edges", "method": {"name": "r²SCAN with spin–orbit coupling", "program": "dft", "known_error": "In our tests on 11 semiconductors with no atom heavier than tellurium, r²SCAN's split-off energies were typically 5% under the measured ones (in Carrier and Wei, arXiv:cond-mat/0403409), while its gaps are usually too narrow, and its spin splittings have had only one test against measurement (Sakano et al., arXiv:1205.3005)."}, "notes": ["The bands, and so the gap, were made self-consistent with spin–orbit coupling, with no atom moved.", "The crystal has an inversion, which with time reversal keeps every level twofold, so no band's spins are split.", "Coordinates of k are in the reciprocal axes of the conventional cell.", "The remaining notes are on the crystal's structure and ground state.", "With spin–orbit coupling a gap in r²SCAN is usually too narrow, so it needn't be nearer the real one than the gap without."], "values": {"r²SCAN_gap_without_the_coupling_eV": 3.92, "r²SCAN_gap_with_the_coupling_eV": 3.58, "valence_top_at": "near k = (0.29, 0, 0.31)", "conduction_bottom_at": "near k = (0.5, 0.34, −0.5)", "valence_spin_splitting_meV": 0, "valence_spin_splitting_coefficient_α_eV_Å": 0, "conduction_spin_splitting_meV": 0, "conduction_spin_splitting_coefficient_α_eV_Å": 0}, "structure": {"cell": {"a": 6.757, "b": 4.131, "c": 7.803, "beta": 104.6}, "sites": [["Ca", "2e", 0.1619, 0.25, 0.4187], ["Bi", "2e", 0.1665, 0.25, 0.9055], ["O", "2e", 0.9761, 0.25, 0.1004], ["O", "2e", 0.9899, 0.25, 0.6432], ["Br", "2e", 0.5558, 0.25, 0.3074]], "relaxed_in": "r²SCAN", "starting_structure": "a calculated one, made by putting other elements into a structure from the Materials Project or the Crystallography Open Database and relaxing it with the learned potential PET-OMat"}, "ground_state": {"method": "r²SCAN", "program": "dft", "energy_above_hull_meV_per_atom": 0, "magnetic_order": "none"}, "notes_on_the_results": {"notes": ["Without the coupling, neither edge is a threefold level that lies clear of the other bands, so no split-off energy is given.", "The remaining notes are on the crystal's structure and ground state.", "Without spin–orbit coupling, a wide gap in r²SCAN of an oxide of Bi is typically within about 10% of the measured edge of absorption."]}, "run_times": {"this_property": ["r²SCAN+SOC single point with band energies (10 atoms, 48 k-points, with a search for the band edges over many further k-points): 7 s on 16 vCPUs (AMD EPYC)."]}}